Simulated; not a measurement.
{"formula": "LaNi5Al7", "space_group": "Imm2", "property": "electric field gradients and quadrupole couplings", "method": {"name": "r²SCAN", "program": "our DFT code", "known_error": "In our tests on 74 crystals, 83 quadrupole couplings of various elements lay typically 10% from the measured ones, and within 25% four times in five, though small ones can be far off."}, "notes": ["The gradients are for atoms at rest. Vzz is the tensor's principal value of largest size. A coupling is the size of eQVzz/h, for the isotope's tabulated quadrupole moment Q (Stone, IAEA, INDC(NDS)-0833, 2021). A site's number counts its element's sites in the structure's order."], "caution": "Some of these results are doubtful; see the notes after them.", "values": {"sites": {"La": {"Vzz_1e21_V_per_m2": 5.94, "asymmetry": 0.24, "isotope": "139La", "quadrupole_coupling_size_MHz": 29.6, "highest_NQR_line_MHz": 6.3}, "Ni1": {"Vzz_1e21_V_per_m2": -2.98, "asymmetry": 0.21, "isotope": "61Ni", "quadrupole_coupling_size_MHz": 11.7, "highest_NQR_line_MHz": 5.87}, "Ni2": {"Vzz_1e21_V_per_m2": 2.06, "asymmetry": 0.33, "isotope": "61Ni", "quadrupole_coupling_size_MHz": 8.08, "highest_NQR_line_MHz": 4.11}, "Al1": {"Vzz_1e21_V_per_m2": 2.21, "asymmetry": 0.01, "Vzz_axis": "along a", "isotope": "27Al", "quadrupole_coupling_size_MHz": 7.83, "highest_NQR_line_MHz": 2.35}, "Al2": {"Vzz_1e21_V_per_m2": -1.12, "asymmetry": 0.42, "Vzz_axis": "along c (along its bonds to Al and La)", "isotope": "27Al", "quadrupole_coupling_size_MHz": 3.96, "highest_NQR_line_MHz": 1.15}, "Al3": {"Vzz_1e21_V_per_m2": 2.77, "asymmetry": 0.54, "Vzz_axis": "along c", "isotope": "27Al", "quadrupole_coupling_size_MHz": 9.81, "highest_NQR_line_MHz": 2.8}, "Al4": {"Vzz_1e21_V_per_m2": 2.17, "asymmetry": 0.81, "Vzz_axis": "along b", "isotope": "27Al", "quadrupole_coupling_size_MHz": 7.69, "highest_NQR_line_MHz": 2.1}, "Al5": {"Vzz_1e21_V_per_m2": 2.14, "asymmetry": 0.41, "Vzz_axis": "along a", "isotope": "27Al", "quadrupole_coupling_size_MHz": 7.58, "highest_NQR_line_MHz": 2.2}}}, "structure": {"cell": {"a": 4.973, "b": 8.732, "c": 8.556}, "sites": [["La", "2a", 0, 0, 0], ["Ni", "2b", 0, 0.5, 0.2746], ["Ni", "8e", 0.2485, 0.2584, 0.7571], ["Al", "2a", 0, 0, 0.3537], ["Al", "2a", 0, 0, 0.6612], ["Al", "2b", 0, 0.5, 0.737], ["Al", "4d", 0, 0.2847, 0.4983], ["Al", "4d", 0, 0.3483, 0.0253]], "relaxed_in": "r²SCAN", "starting_structure": "a guess, made by putting other elements into a known structure and scaling its cell"}, "ground_state": {"method": "r²SCAN", "program": "our DFT code", "energy_above_hull_meV_per_atom": 112, "magnetic_order": "none"}, "notes_on_the_results": {"notes": ["By Löwdin's projections, Al1's p orbital along the axis of Vzz holds 0.66 electrons, and the two across it 0.82 each on average; Al3's p orbital along the axis of Vzz holds 0.68 electrons, and the two across it 0.84 each on average; Al4's p orbital along the axis of Vzz holds 0.70 electrons, and the two across it 0.83 each on average. These counts move charge from anions to cations, so they compare only between sites with like neighbours, and to about 0.03 electron. In our tests an imbalance of under 0.2 electron followed the gradient poorly.", "The gradient at Ni1 and Ni2 is less sure than the known error says. In our repeats of gradients over 0.3 × 10²¹ V/m² that passed our other checks, our DFT code's and VASP's sizes differed by over a quarter at 17 of 48 sites of Ni and 12 of 44 of Ir, against 4% of all others.", "At La, Ni1 and Ni2, a coarser mesh of k-points may change the gradient by up to a quarter, or by 0.04 × 10²¹ V/m² where it is small.", "Where the asymmetry is near 1, Vzz's sign and axis say little."]}, "run_times": {"this_property": ["Our DFT code, r²SCAN single point with electric field gradients, 2 runs (13 atoms): 15 s (500 k-points) and 27 s (1,215 k-points) on 16 vCPUs (AMD EPYC).", "Our DFT code, r²SCAN single point (13 atoms, 500 k-points): 21 s on 16 vCPUs (AMD EPYC).", "Together these used 17 vCPU-minutes."]}}